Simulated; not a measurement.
{"series": "Quadrupole couplings: oxygen vacancies in amorphous In–Zn oxide (In:Zn = 5:1)", "what_changes": "the site", "about": "These values are gathered from the members' own records, and the series may have further members that aren't given here. A pair of members is compared in the methods that have both. The methods disagree on it if two put it in opposite orders, each by more than any stated margin, and it's otherwise too close to tell if one is within that margin. Signs are counted likewise. A percentage is null where the mean size is within the margin. Agreement between methods doesn't show that they're right.", "quantities": [{"quantity": "the size of ¹¹⁵In's C_Q at a metal with a share of the trapped electrons at charge 0, in MHz", "methods_and_checks": ["Plane-wave PAW DFT in VASP 6.6.1, with the potentials In_d, Ga_d_GW, Zn, O and H, at 450 eV, in a periodic amorphous cell of about 72 metal atoms, made self-consistent at the one k-point (¼, ¼, ¼). Each run begins with a rough one in PBEsol, which in a charged cell gives a BRMIX warning, as it starts from neutral atoms. Every run is a single point at a structure that r²SCAN relaxed in our DFT code, in a cell that a learned potential had quenched. A defect's structure is a minimum from a search about one site. It needn't be the lowest there, nor its charge the stable one. The cell has one defect for about 100 O, and a uniform background cancels any charge. Its O are matched to the perfect film's by the least movement, which also names any vacant site, and a distance from the defect is from the nearest of that site and its H. r²SCAN and LAK are meta-GGAs, and HSE06 is a screened hybrid. A quadrupole coupling, as NMR sees it, is C_Q = eQV_zz/h, where V_zz is the largest principal value in size of the electric field gradient at the nucleus, with the atoms at rest and no spin. η is that tensor's asymmetry, from 0 to 1, and near 1 the sign of C_Q means little. Q is 2.85783 for ²H, −25.58 for ¹⁷O, 772 for ¹¹⁵In, 107 for ⁷¹Ga and 122 for ⁶⁷Zn, in mb (Pyykkö, Mol. Phys. 116, 1328, 2018), the last good to 8%. The cores are frozen, so their polarisation is left out. The atoms described are any H, any hydroxyl's O, the nearest metal to any H on metal and, where electrons are trapped, the nearby metal or pair of metals whose spheres gain most s electrons in r²SCAN. Beside an H, those must also match the metals that hold the electrons in our DFT code. If that leaves no O or no metal, the most changed one is added, which is that within 4 Å whose 1s level the defect moves most, up or down. In, Ga and Zn count as bonded to O within 2.65, 2.35 and 2.5 Å, and to H within 2.45, 2.2 and 2.25, and H to O within 1.3. Against PySCF's r²SCAN with all electrons in 11 small molecules, the gradients at In, Ga and Zn were on average 10 to 12% too small with the usual potentials, and 2 to 4% with semicore ones, which free the next s and p shells. With either they were about 4% too small at O, and 3% too large at H. In four cells of amorphous InGaZnO₄, semicore potentials raised In's by 10%, Ga's by 9% and Zn's by 4%. No value here is corrected for that. In five defects' cells with the usual potentials, a cutoff of 600 eV or four k-points moved an element's in r²SCAN by under 1% on average. No larger cell was tried, and no second code has repeated a film. Against seven measured couplings of Zn, Ga and O in crystalline oxides and hydroxides, r²SCAN's median miss was 20%, which misses our bar of 15%, LAK's 20% and HSE06's 18%. r²SCAN's were 20 to 26% too small at three Ga, 43% at the one Zn, and up to 17% too large at three O. With semicore potentials, which we tried afterwards, its median miss was 18%. We found none at In or H, or in a film."], "members": [{"note": "Its form relaxes to another structure in HSE06."}, {"note": "Its form relaxes to another structure in HSE06."}, {"note": "Its form is shallow in r²SCAN, and may ionise in a larger cell.", "r²SCAN": 213.0, "LAK": 230.0, "HSE06": 229.0}, {"member": "cell 1, site 140, In 29 (4 O)", "note": "Its form is shallow in r²SCAN, and may ionise in a larger cell.", "LAK": 200.0, "HSE06": 205.0}, {"note": "Its form is shallow in r²SCAN, and may ionise in a larger cell. Its form leaves a lasting rearrangement of the film. Its form relaxes to another structure in HSE06.", "LAK": 198.0}, {"note": "Its form is shallow in r²SCAN, and may ionise in a larger cell. Its form leaves a lasting rearrangement of the film. Its form relaxes to another structure in HSE06.", "LAK": 213.0, "HSE06": 212.0}, {"member": "cell 2, site 81, In 17 (4 O)", "note": "Its form is shallow in r²SCAN, and may ionise in a larger cell."}, {"member": "cell 2, site 81, In 45 (5 O)", "note": "Its form is shallow in r²SCAN, and may ionise in a larger cell."}, {"member": "cell 2, site 88, In 48 (3 O)", "r²SCAN": 340.0, "LAK": 345.0, "HSE06": 367.0}, {"note": "Its form is shallow in r²SCAN, and may ionise in a larger cell.", "r²SCAN": 226.0, "LAK": 236.0, "HSE06": 240.0}, {"note": "Its form is shallow in r²SCAN, and may ionise in a larger cell.", "LAK": 127.0, "HSE06": 131.0}, {"member": "cell 3, site 139, In 47 (4 O)", "note": "Its form is shallow in r²SCAN, and may ionise in a larger cell.", "LAK": 179.0, "HSE06": 198.0}, {"note": "Its form is shallow in r²SCAN, and may ionise in a larger cell.", "HSE06": 83.0}, {"note": "Its form is shallow in r²SCAN, and may ionise in a larger cell.", "r²SCAN": 179.0, "LAK": 179.0}, {"member": "cell 4, site 76, In 21 (4 O)"}, {"member": "cell 4, site 76, In 8 (4 O)"}, {"member": "cell 4, site 96, In 38 (3 O)", "note": "Its form is shallow in r²SCAN, and may ionise in a larger cell.", "r²SCAN": 261.0, "LAK": 275.0, "HSE06": 281.0}, {"member": "cell 5, site 113, In 1 (4 O)", "note": "Its form is shallow in r²SCAN, and may ionise in a larger cell. Its form leaves a lasting rearrangement of the film.", "r²SCAN": 324.0, "LAK": 315.0, "HSE06": 338.0}, {"member": "cell 5, site 113, In 50 (4 O)", "note": "Its form is shallow in r²SCAN, and may ionise in a larger cell. Its form leaves a lasting rearrangement of the film.", "HSE06": 162.0}, {"member": "cell 5, site 143, In 38 (3 O)", "note": "Its form is shallow in r²SCAN, and may ionise in a larger cell.", "r²SCAN": 125.0, "LAK": 135.0, "HSE06": 140.0}, {"member": "cell 6, site 100, In 8 (4 O)", "note": "Its form is shallow in r²SCAN, and may ionise in a larger cell.", "r²SCAN": 227.0, "HSE06": 241.0}, {"member": "cell 6, site 133, In 31 (4 O)", "note": "Its form is shallow in r²SCAN, and may ionise in a larger cell."}, {"member": "cell 6, site 133, In 40 (4 O)", "note": "Its form is shallow in r²SCAN, and may ionise in a larger cell.", "LAK": 155.0}, {"member": "cell 7, site 101, In 22 (4 O)", "r²SCAN": 186.0, "LAK": 173.0}, {"member": "cell 7, site 101, In 32 (3 O)", "r²SCAN": 143.0, "LAK": 151.0, "HSE06": 154.0}]}, {"quantity": "the size of ¹¹⁵In's C_Q at the most changed metal within 4 Å at charge +2, in MHz", "methods_and_checks": ["Plane-wave PAW DFT in VASP 6.6.1, with the potentials In_d, Ga_d_GW, Zn, O and H, at 450 eV, in a periodic amorphous cell of about 72 metal atoms, made self-consistent at the one k-point (¼, ¼, ¼). Each run begins with a rough one in PBEsol, which in a charged cell gives a BRMIX warning, as it starts from neutral atoms. Every run is a single point at a structure that r²SCAN relaxed in our DFT code, in a cell that a learned potential had quenched. A defect's structure is a minimum from a search about one site. It needn't be the lowest there, nor its charge the stable one. The cell has one defect for about 100 O, and a uniform background cancels any charge. Its O are matched to the perfect film's by the least movement, which also names any vacant site, and a distance from the defect is from the nearest of that site and its H. r²SCAN and LAK are meta-GGAs, and HSE06 is a screened hybrid. A quadrupole coupling, as NMR sees it, is C_Q = eQV_zz/h, where V_zz is the largest principal value in size of the electric field gradient at the nucleus, with the atoms at rest and no spin. η is that tensor's asymmetry, from 0 to 1, and near 1 the sign of C_Q means little. Q is 2.85783 for ²H, −25.58 for ¹⁷O, 772 for ¹¹⁵In, 107 for ⁷¹Ga and 122 for ⁶⁷Zn, in mb (Pyykkö, Mol. Phys. 116, 1328, 2018), the last good to 8%. The cores are frozen, so their polarisation is left out. The atoms described are any H, any hydroxyl's O, the nearest metal to any H on metal and, where electrons are trapped, the nearby metal or pair of metals whose spheres gain most s electrons in r²SCAN. Beside an H, those must also match the metals that hold the electrons in our DFT code. If that leaves no O or no metal, the most changed one is added, which is that within 4 Å whose 1s level the defect moves most, up or down. In, Ga and Zn count as bonded to O within 2.65, 2.35 and 2.5 Å, and to H within 2.45, 2.2 and 2.25, and H to O within 1.3. Against PySCF's r²SCAN with all electrons in 11 small molecules, the gradients at In, Ga and Zn were on average 10 to 12% too small with the usual potentials, and 2 to 4% with semicore ones, which free the next s and p shells. With either they were about 4% too small at O, and 3% too large at H. In four cells of amorphous InGaZnO₄, semicore potentials raised In's by 10%, Ga's by 9% and Zn's by 4%. No value here is corrected for that. In five defects' cells with the usual potentials, a cutoff of 600 eV or four k-points moved an element's in r²SCAN by under 1% on average. No larger cell was tried, and no second code has repeated a film. Against seven measured couplings of Zn, Ga and O in crystalline oxides and hydroxides, r²SCAN's median miss was 20%, which misses our bar of 15%, LAK's 20% and HSE06's 18%. r²SCAN's were 20 to 26% too small at three Ga, 43% at the one Zn, and up to 17% too large at three O. With semicore potentials, which we tried afterwards, its median miss was 18%. We found none at In or H, or in a film."], "members": [{"note": "Its form lies over another that a wider search found at its site.", "r²SCAN": 207.0, "LAK": 205.0, "HSE06": 219.0}, {"note": "Its form leaves a lasting rearrangement of the film."}, {"r²SCAN": 230.0, "LAK": 225.0, "HSE06": 245.0}, {"member": "cell 1, site 151, In 49 (5 O)", "r²SCAN": 143.0, "LAK": 142.0}, {"note": "Its form lies over another that a wider search found at its site.", "r²SCAN": 281.0, "LAK": 277.0, "HSE06": 301.0}, {"member": "cell 2, site 81, In 11 (5 O)", "note": "Its form leaves a lasting rearrangement of the film."}, {"member": "cell 2, site 84, In 34 (5 O)", "note": "Its form relaxes to another structure in HSE06.", "r²SCAN": 280.0, "LAK": 277.0, "HSE06": 296.0}, {"member": "cell 2, site 88, In 48 (4 O)", "r²SCAN": 498.0, "LAK": 488.0, "HSE06": 528.0}, {"r²SCAN": 303.0, "HSE06": 320.0}, {"member": "cell 3, site 139, In 22 (5 O)", "note": "Its form leaves a lasting rearrangement of the film.", "r²SCAN": 202.0, "LAK": 201.0, "HSE06": 216.0}, {"member": "cell 3, site 94, In 52 (4 O)", "LAK": 254.0}, {"note": "Its form leaves a lasting rearrangement of the film. Its form lies over another that a wider search found at its site.", "r²SCAN": 321.0, "LAK": 315.0, "HSE06": 339.0}, {"note": "Its form leaves a lasting rearrangement of the film.", "r²SCAN": 141.0}, {"member": "cell 4, site 76, In 8 (4 O)", "r²SCAN": 367.0, "LAK": 360.0, "HSE06": 393.0}, {"member": "cell 4, site 96, In 39 (6 O)", "note": "Its form leaves a lasting rearrangement of the film. Its form lies over another that a wider search found at its site.", "r²SCAN": 210.0, "LAK": 209.0, "HSE06": 223.0}, {"member": "cell 4, site 96, from a later search, In 30 (5 O)", "r²SCAN": 261.0, "LAK": 257.0, "HSE06": 273.0}, {"member": "cell 5, site 113, In 37 (5 O)", "note": "Its form lies over another that a wider search found at its site.", "r²SCAN": 218.0, "LAK": 215.0, "HSE06": 231.0}, {"member": "cell 5, site 143, In 40 (5 O)", "r²SCAN": 360.0, "LAK": 355.0, "HSE06": 380.0}, {"r²SCAN": 91.0, "HSE06": 96.0}, {"note": "Its form lies over another that a wider search found at its site.", "r²SCAN": 334.0, "LAK": 328.0, "HSE06": 356.0}, {"member": "cell 6, site 100, In 38 (5 O)", "LAK": 245.0, "HSE06": 261.0}, {"member": "cell 6, site 101, In 37 (4 O)", "r²SCAN": 326.0, "LAK": 322.0, "HSE06": 347.0}, {"member": "cell 6, site 133, In 30 (5 O)", "LAK": 161.0, "HSE06": 172.0}, {"member": "cell 7, site 101, In 32 (4 O)", "note": "Its form lies over another that a wider search found at its site.", "r²SCAN": 294.0, "LAK": 290.0}, {"member": "cell 7, site 101, from a later search, In 15 (5 O)", "r²SCAN": 209.0, "LAK": 207.0, "HSE06": 220.0}, {"member": "cell 7, site 167, In 59 (5 O)", "r²SCAN": 442.0, "LAK": 440.0, "HSE06": 474.0}, {"member": "cell 7, site 89, In 18 (6 O)"}]}, {"quantity": "the size of ¹⁷O's C_Q at the most changed O within 4 Å at charge 0, in MHz", "methods_and_checks": ["Plane-wave PAW DFT in VASP 6.6.1, with the potentials In_d, Ga_d_GW, Zn, O and H, at 450 eV, in a periodic amorphous cell of about 72 metal atoms, made self-consistent at the one k-point (¼, ¼, ¼). Each run begins with a rough one in PBEsol, which in a charged cell gives a BRMIX warning, as it starts from neutral atoms. Every run is a single point at a structure that r²SCAN relaxed in our DFT code, in a cell that a learned potential had quenched. A defect's structure is a minimum from a search about one site. It needn't be the lowest there, nor its charge the stable one. The cell has one defect for about 100 O, and a uniform background cancels any charge. Its O are matched to the perfect film's by the least movement, which also names any vacant site, and a distance from the defect is from the nearest of that site and its H. r²SCAN and LAK are meta-GGAs, and HSE06 is a screened hybrid. A quadrupole coupling, as NMR sees it, is C_Q = eQV_zz/h, where V_zz is the largest principal value in size of the electric field gradient at the nucleus, with the atoms at rest and no spin. η is that tensor's asymmetry, from 0 to 1, and near 1 the sign of C_Q means little. Q is 2.85783 for ²H, −25.58 for ¹⁷O, 772 for ¹¹⁵In, 107 for ⁷¹Ga and 122 for ⁶⁷Zn, in mb (Pyykkö, Mol. Phys. 116, 1328, 2018), the last good to 8%. The cores are frozen, so their polarisation is left out. The atoms described are any H, any hydroxyl's O, the nearest metal to any H on metal and, where electrons are trapped, the nearby metal or pair of metals whose spheres gain most s electrons in r²SCAN. Beside an H, those must also match the metals that hold the electrons in our DFT code. If that leaves no O or no metal, the most changed one is added, which is that within 4 Å whose 1s level the defect moves most, up or down. In, Ga and Zn count as bonded to O within 2.65, 2.35 and 2.5 Å, and to H within 2.45, 2.2 and 2.25, and H to O within 1.3. Against PySCF's r²SCAN with all electrons in 11 small molecules, the gradients at In, Ga and Zn were on average 10 to 12% too small with the usual potentials, and 2 to 4% with semicore ones, which free the next s and p shells. With either they were about 4% too small at O, and 3% too large at H. In four cells of amorphous InGaZnO₄, semicore potentials raised In's by 10%, Ga's by 9% and Zn's by 4%. No value here is corrected for that. In five defects' cells with the usual potentials, a cutoff of 600 eV or four k-points moved an element's in r²SCAN by under 1% on average. No larger cell was tried, and no second code has repeated a film. Against seven measured couplings of Zn, Ga and O in crystalline oxides and hydroxides, r²SCAN's median miss was 20%, which misses our bar of 15%, LAK's 20% and HSE06's 18%. r²SCAN's were 20 to 26% too small at three Ga, 43% at the one Zn, and up to 17% too large at three O. With semicore potentials, which we tried afterwards, its median miss was 18%. We found none at In or H, or in a film."], "members": [{"note": "Its form relaxes to another structure in HSE06."}, {"note": "Its form is shallow in r²SCAN, and may ionise in a larger cell.", "r²SCAN": 4.87, "LAK": 4.43, "HSE06": 5.16}, {"member": "cell 1, site 140, O 121 (In3Zn)", "note": "Its form is shallow in r²SCAN, and may ionise in a larger cell.", "r²SCAN": 3.04, "LAK": 2.76, "HSE06": 3.22}, {"note": "Its form is shallow in r²SCAN, and may ionise in a larger cell. Its form leaves a lasting rearrangement of the film. Its form relaxes to another structure in HSE06.", "r²SCAN": 0.65, "LAK": 0.73, "HSE06": 0.6}, {"note": "Its form is shallow in r²SCAN, and may ionise in a larger cell."}, {"member": "cell 2, site 88, O 82 (In3)", "r²SCAN": 5.48, "LAK": 4.93, "HSE06": 5.8}, {"note": "Its form is shallow in r²SCAN, and may ionise in a larger cell.", "r²SCAN": 1.13, "LAK": 1.08, "HSE06": 1.24}, {"member": "cell 3, site 139, O 80 (In2Zn)", "note": "Its form is shallow in r²SCAN, and may ionise in a larger cell.", "r²SCAN": 4.65, "LAK": 4.3, "HSE06": 4.96}, {"r²SCAN": 4.7, "HSE06": 4.94}, {"note": "Its form is shallow in r²SCAN, and may ionise in a larger cell.", "r²SCAN": 1.68, "LAK": 1.63}, {"r²SCAN": 2.02, "LAK": 1.91, "HSE06": 2.15}, {"member": "cell 4, site 76, O 141 (In3Zn)", "r²SCAN": 3.43, "HSE06": 3.75}, {"member": "cell 4, site 96, O 131 (In4)", "note": "Its form is shallow in r²SCAN, and may ionise in a larger cell.", "r²SCAN": 2.43, "LAK": 2.25, "HSE06": 2.55}, {"member": "cell 5, site 113, O 168 (InZn3)", "note": "Its form is shallow in r²SCAN, and may ionise in a larger cell. Its form leaves a lasting rearrangement of the film.", "r²SCAN": 2.12, "LAK": 2.01, "HSE06": 2.27}, {"note": "Its form is shallow in r²SCAN, and may ionise in a larger cell.", "r²SCAN": 1.15, "LAK": 1.11, "HSE06": 1.09}, {"r²SCAN": 1.4, "LAK": 1.36, "HSE06": 1.5}, {"member": "cell 6, site 100, O 89 (In3Zn)", "note": "Its form is shallow in r²SCAN, and may ionise in a larger cell.", "r²SCAN": 3.53, "LAK": 3.36, "HSE06": 3.71}, {"member": "cell 6, site 133, O 73 (In3Zn)", "note": "Its form is shallow in r²SCAN, and may ionise in a larger cell.", "r²SCAN": 4.25, "HSE06": 4.36}, {"r²SCAN": 2.97, "LAK": 2.76, "HSE06": 3.14}, {"member": "cell 7, site 101, O 160 (In3)", "r²SCAN": 2.6, "LAK": 2.4, "HSE06": 2.78}, {"r²SCAN": 1.15, "LAK": 1.16, "HSE06": 1.15}]}, {"quantity": "the size of ¹⁷O's C_Q at the most changed O within 4 Å at charge +2, in MHz", "methods_and_checks": ["Plane-wave PAW DFT in VASP 6.6.1, with the potentials In_d, Ga_d_GW, Zn, O and H, at 450 eV, in a periodic amorphous cell of about 72 metal atoms, made self-consistent at the one k-point (¼, ¼, ¼). Each run begins with a rough one in PBEsol, which in a charged cell gives a BRMIX warning, as it starts from neutral atoms. Every run is a single point at a structure that r²SCAN relaxed in our DFT code, in a cell that a learned potential had quenched. A defect's structure is a minimum from a search about one site. It needn't be the lowest there, nor its charge the stable one. The cell has one defect for about 100 O, and a uniform background cancels any charge. Its O are matched to the perfect film's by the least movement, which also names any vacant site, and a distance from the defect is from the nearest of that site and its H. r²SCAN and LAK are meta-GGAs, and HSE06 is a screened hybrid. A quadrupole coupling, as NMR sees it, is C_Q = eQV_zz/h, where V_zz is the largest principal value in size of the electric field gradient at the nucleus, with the atoms at rest and no spin. η is that tensor's asymmetry, from 0 to 1, and near 1 the sign of C_Q means little. Q is 2.85783 for ²H, −25.58 for ¹⁷O, 772 for ¹¹⁵In, 107 for ⁷¹Ga and 122 for ⁶⁷Zn, in mb (Pyykkö, Mol. Phys. 116, 1328, 2018), the last good to 8%. The cores are frozen, so their polarisation is left out. The atoms described are any H, any hydroxyl's O, the nearest metal to any H on metal and, where electrons are trapped, the nearby metal or pair of metals whose spheres gain most s electrons in r²SCAN. Beside an H, those must also match the metals that hold the electrons in our DFT code. If that leaves no O or no metal, the most changed one is added, which is that within 4 Å whose 1s level the defect moves most, up or down. In, Ga and Zn count as bonded to O within 2.65, 2.35 and 2.5 Å, and to H within 2.45, 2.2 and 2.25, and H to O within 1.3. Against PySCF's r²SCAN with all electrons in 11 small molecules, the gradients at In, Ga and Zn were on average 10 to 12% too small with the usual potentials, and 2 to 4% with semicore ones, which free the next s and p shells. With either they were about 4% too small at O, and 3% too large at H. In four cells of amorphous InGaZnO₄, semicore potentials raised In's by 10%, Ga's by 9% and Zn's by 4%. No value here is corrected for that. In five defects' cells with the usual potentials, a cutoff of 600 eV or four k-points moved an element's in r²SCAN by under 1% on average. No larger cell was tried, and no second code has repeated a film. Against seven measured couplings of Zn, Ga and O in crystalline oxides and hydroxides, r²SCAN's median miss was 20%, which misses our bar of 15%, LAK's 20% and HSE06's 18%. r²SCAN's were 20 to 26% too small at three Ga, 43% at the one Zn, and up to 17% too large at three O. With semicore potentials, which we tried afterwards, its median miss was 18%. We found none at In or H, or in a film."], "members": [{"note": "Its form lies over another that a wider search found at its site.", "r²SCAN": 3.76, "LAK": 3.62, "HSE06": 3.87}, {"note": "Its form leaves a lasting rearrangement of the film.", "r²SCAN": 4.0}, {"r²SCAN": 2.25, "LAK": 2.23, "HSE06": 2.3}, {"member": "cell 1, site 140, O 142 (In4)", "r²SCAN": 2.15, "LAK": 1.94, "HSE06": 2.27}, {"member": "cell 1, site 151, O 86 (In3Zn)", "r²SCAN": 1.29, "LAK": 1.34, "HSE06": 1.22}, {"note": "Its form lies over another that a wider search found at its site.", "r²SCAN": 5.14, "LAK": 4.8, "HSE06": 5.43}, {"note": "Its form lies over another that a wider search found at its site.", "r²SCAN": 2.51, "LAK": 2.44, "HSE06": 2.74}, {"note": "Its form leaves a lasting rearrangement of the film."}, {"member": "cell 2, site 84, O 125 (In4)", "note": "Its form relaxes to another structure in HSE06.", "r²SCAN": 1.67, "LAK": 1.57, "HSE06": 1.77}, {"member": "cell 2, site 88, O 82 (In3)", "r²SCAN": 5.84, "LAK": 5.43, "HSE06": 6.11}, {"r²SCAN": 2.85, "LAK": 2.77, "HSE06": 2.98}, {"member": "cell 3, site 139, O 82 (In2Zn)", "note": "Its form leaves a lasting rearrangement of the film.", "r²SCAN": 2.24, "LAK": 2.05, "HSE06": 2.45}, {"r²SCAN": 3.37, "LAK": 3.2, "HSE06": 3.56}, {"member": "cell 3, site 94, O 128 (In3)", "r²SCAN": 2.8, "LAK": 2.56, "HSE06": 3.0}, {"note": "Its form leaves a lasting rearrangement of the film.", "r²SCAN": 2.62, "LAK": 2.39, "HSE06": 2.81}, {"note": "Its form leaves a lasting rearrangement of the film. Its form lies over another that a wider search found at its site.", "r²SCAN": 4.27, "LAK": 3.94, "HSE06": 4.55}, {"note": "Its form leaves a lasting rearrangement of the film.", "r²SCAN": 4.26, "LAK": 3.82, "HSE06": 4.57}, {"member": "cell 4, site 76, O 141 (In2Zn)", "r²SCAN": 2.77, "LAK": 2.47, "HSE06": 2.96}, {"note": "Its form leaves a lasting rearrangement of the film. Its form lies over another that a wider search found at its site.", "r²SCAN": 6.05, "LAK": 5.7, "HSE06": 6.28}, {"member": "cell 4, site 96, from a later search, O 171 (In4)", "r²SCAN": 2.54, "LAK": 2.36, "HSE06": 2.67}, {"member": "cell 5, site 113, O 76 (In3Zn)", "note": "Its form lies over another that a wider search found at its site.", "r²SCAN": 3.46, "LAK": 3.25, "HSE06": 3.73}, {"member": "cell 5, site 143, O 87 (In4)", "r²SCAN": 1.77, "LAK": 1.76, "HSE06": 1.8}, {"r²SCAN": 2.59, "LAK": 2.44, "HSE06": 2.76}, {"note": "Its form lies over another that a wider search found at its site.", "r²SCAN": 3.1, "LAK": 2.85}, {"r²SCAN": 5.21, "LAK": 4.82, "HSE06": 5.53}, {"member": "cell 6, site 100, O 122 (In4)", "r²SCAN": 1.5, "LAK": 1.4, "HSE06": 1.63}, {"member": "cell 6, site 101, O 88 (In4)", "r²SCAN": 2.71, "LAK": 2.7, "HSE06": 2.78}, {"member": "cell 6, site 133, O 129 (In4)", "r²SCAN": 2.67, "LAK": 2.6, "HSE06": 2.7}, {"r²SCAN": 3.41, "LAK": 3.22, "HSE06": 3.54}, {"member": "cell 7, site 101, O 115 (In3)", "note": "Its form lies over another that a wider search found at its site.", "r²SCAN": 6.65, "LAK": 6.12, "HSE06": 6.99}, {"member": "cell 7, site 101, from a later search, O 160 (In3Zn)", "r²SCAN": 1.75, "LAK": 1.71, "HSE06": 1.86}, {"member": "cell 7, site 167, O 74 (In3Zn)", "r²SCAN": 3.8, "LAK": 3.58}]}, {"quantity": "the size of ⁶⁷Zn's C_Q at the most changed metal within 4 Å at charge +2, in MHz", "methods_and_checks": ["Plane-wave PAW DFT in VASP 6.6.1, with the potentials In_d, Ga_d_GW, Zn, O and H, at 450 eV, in a periodic amorphous cell of about 72 metal atoms, made self-consistent at the one k-point (¼, ¼, ¼). Each run begins with a rough one in PBEsol, which in a charged cell gives a BRMIX warning, as it starts from neutral atoms. Every run is a single point at a structure that r²SCAN relaxed in our DFT code, in a cell that a learned potential had quenched. A defect's structure is a minimum from a search about one site. It needn't be the lowest there, nor its charge the stable one. The cell has one defect for about 100 O, and a uniform background cancels any charge. Its O are matched to the perfect film's by the least movement, which also names any vacant site, and a distance from the defect is from the nearest of that site and its H. r²SCAN and LAK are meta-GGAs, and HSE06 is a screened hybrid. A quadrupole coupling, as NMR sees it, is C_Q = eQV_zz/h, where V_zz is the largest principal value in size of the electric field gradient at the nucleus, with the atoms at rest and no spin. η is that tensor's asymmetry, from 0 to 1, and near 1 the sign of C_Q means little. Q is 2.85783 for ²H, −25.58 for ¹⁷O, 772 for ¹¹⁵In, 107 for ⁷¹Ga and 122 for ⁶⁷Zn, in mb (Pyykkö, Mol. Phys. 116, 1328, 2018), the last good to 8%. The cores are frozen, so their polarisation is left out. The atoms described are any H, any hydroxyl's O, the nearest metal to any H on metal and, where electrons are trapped, the nearby metal or pair of metals whose spheres gain most s electrons in r²SCAN. Beside an H, those must also match the metals that hold the electrons in our DFT code. If that leaves no O or no metal, the most changed one is added, which is that within 4 Å whose 1s level the defect moves most, up or down. In, Ga and Zn count as bonded to O within 2.65, 2.35 and 2.5 Å, and to H within 2.45, 2.2 and 2.25, and H to O within 1.3. Against PySCF's r²SCAN with all electrons in 11 small molecules, the gradients at In, Ga and Zn were on average 10 to 12% too small with the usual potentials, and 2 to 4% with semicore ones, which free the next s and p shells. With either they were about 4% too small at O, and 3% too large at H. In four cells of amorphous InGaZnO₄, semicore potentials raised In's by 10%, Ga's by 9% and Zn's by 4%. No value here is corrected for that. In five defects' cells with the usual potentials, a cutoff of 600 eV or four k-points moved an element's in r²SCAN by under 1% on average. No larger cell was tried, and no second code has repeated a film. Against seven measured couplings of Zn, Ga and O in crystalline oxides and hydroxides, r²SCAN's median miss was 20%, which misses our bar of 15%, LAK's 20% and HSE06's 18%. r²SCAN's were 20 to 26% too small at three Ga, 43% at the one Zn, and up to 17% too large at three O. With semicore potentials, which we tried afterwards, its median miss was 18%. We found none at In or H, or in a film."], "members": [{"member": "cell 1, site 140, Zn 67 (4 O)", "r²SCAN": 34.7, "LAK": 35.4, "HSE06": 35.0}, {"note": "Its form lies over another that a wider search found at its site.", "r²SCAN": 33.4, "LAK": 33.9, "HSE06": 33.6}, {"r²SCAN": 40.3, "LAK": 41.3, "HSE06": 40.6}, {"note": "Its form leaves a lasting rearrangement of the film.", "r²SCAN": 24.1, "LAK": 24.5, "HSE06": 25.4}, {"LAK": 56.1, "HSE06": 55.4}, {"r²SCAN": 34.6, "LAK": 35.2, "HSE06": 35.3}]}]}